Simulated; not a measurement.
{"formula": "Ni4Ga3Al", "space_group": "P4/mmm", "property": "plasma frequency and Fermi velocity", "method": {"name": "r²SCAN", "program": "The DFT code and BoltzTraP2 26.3.1", "known_error": "In our tests on 28 metals, its plasma frequencies missed the measured ones by 13% in the median and were mostly too high, most of all in the magnets Fe and FeSn, at 1.7 and 2.6 times the measured."}, "notes": ["BoltzTraP2 interpolated the bands from 1309 irreducible k-points. The sums over the Fermi surface are at 300 K, without spin–orbit coupling. The plasma frequency is Drude's, unscreened. All electrons are taken to have one mean free path λ, which isn't calculated. Correlations that make electrons heavier are left out."], "structure": {"cell": {"a": 2.878, "c": 11.462}, "sites": [["Ni", "2g", 0, 0, 0.1254], ["Ni", "2g", 0, 0, 0.3759], ["Ga", "1c", 0.5, 0.5, 0], ["Ga", "2h", 0.5, 0.5, 0.2513], ["Al", "1d", 0.5, 0.5, 0.5]], "relaxed_in": "r²SCAN", "starting_structure": "a calculated one from the Alexandria database"}, "values": {"plasma_frequency_eV": 7.03, "rms_fermi_velocity_1e5_m_per_s": 7.49, "resistivity_times_mean_free_path_1e-16_ohm_m2": 7.57, "lowest_plasma_frequency_eV": 6.76, "highest_plasma_frequency_eV": 7.17, "resistivity_times_mean_free_path_along_best_axis_1e-16_ohm_m2": 7.31, "resistivity_times_mean_free_path_along_worst_axis_1e-16_ohm_m2": 8.17}, "ground_state": {"method": "r²SCAN", "program": "dft", "energy_above_hull_meV_per_atom": 28, "magnetic_order": "none"}, "notes_on_the_results": {"notes": ["The plasma frequency is 7.17 eV in the ab plane and 6.76 along c, with a root mean square of 7.03. On their own k-mesh, these sums have 0.40 states per eV and atom at the Fermi level.", "The resistivity times λ is 7.31 × 10⁻¹⁶ Ω m² in the ab plane and 8.17 along c, with a harmonic mean of 7.57.", "The remaining notes are on the crystal's structure and ground state.", "Another structure of this formula, one from OQMD in space group R3, lies 15 meV per atom below the crystal."]}, "run_times": {"this_property": ["r²SCAN single point with band energies, 2 runs (8 atoms, 484 k-points): 8 s (bands at 90 k-points) and 11 s (bands at 207 k-points) on 4 vCPUs (AMD EPYC).", "r²SCAN single point with band energies, 5 runs (8 atoms, 484 k-points): from 8 s (bands at 525 k-points) to 16 s (bands at 320 k-points) on 16 vCPUs (AMD EPYC), summing to 56 s.", "BoltzTraP2, band interpolation and Boltzmann transport, 4 runs (8 atoms, 6 bands): from 10 s (207 irreducible k-points) to 21 s (1,309 irreducible k-points) on 4 vCPUs (AMD EPYC), summing to 60 s.", "Together these used 20 vCPU-minutes."]}}